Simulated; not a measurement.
{"formula": "La2MgSiO6", "space_group": "R-3", "property": "relaxed structure and formation energy", "method": {"name": "r²SCAN", "program": "dft", "known_error": "On oxides and halides in our tests, it missed measured formation enthalpies by 0.07 eV per atom and volumes by 1% on average. Its competing phases and elements may have used any of our builds. Put on one zero, their energies agreed within 0.13 meV per atom in nine of ten, but about one magnetic run in fifty ended in another state."}, "notes": ["A learned potential took the relaxation's first steps, and DFT finished it. No distortion of lower symmetry was looked for, except any that an order of spins or orbitals brings, so the crystal may be unstable against one.", "The hull is built from a list of measured and predicted phases of these elements, in the same method. Most of those were relaxed by a learned potential and then loosely by DFT, which in a few left the potential's cell as it was.", "The formation energy is relative to double hcp La, hcp Mg, diamond Si and O₂ molecules.", "Our list of phases has no other structure of this formula, so none was compared.", "The gap in r²SCAN is typically 20 to 30% too narrow, by our tests."], "values": {"formation_energy_eV_per_atom": -3.439, "energy_above_hull_meV_per_atom": 38, "cohesive_energy_eV_per_atom": 6.57, "band_gap_eV": 4.44, "gap_is_direct": false, "least_direct_gap_eV": 4.63, "density_g_per_cm3": 6.4, "volume_Å3_per_atom": 11.06, "magnetic_order": "none", "dimensions_of_bonding": 3, "is_polar": false, "nearest_neighbours_Å": {"Si–O": 1.8, "Mg–O": 2.03, "La–O": 2.51}, "neighbours": {"La": "12 O at 2.51 to 2.90 Å [LaO₁₂ cuboctahedron]", "Mg": "6 O at 2.03 Å [MgO₆ octahedron]", "Si": "6 O at 1.80 Å [SiO₆ octahedron]", "O": "1 Si at 1.80 Å, 1 Mg at 2.03 Å and 4 La at 2.51 to 2.90 Å"}, "shortest_distances_of_other_pairs_Å": {"La–Si": 3.28, "La–Mg": 3.29, "La–La": 3.81, "Mg–Si": 3.81}, "lowest_mixture_of_other_formulas": [{"formula": "La2SiO5", "space_group": "P2_1/c", "share_of_atoms": 0.8, "formation_energy_eV_per_atom": -3.604, "structure_is_from": "the Materials Project"}, {"formula": "MgO", "space_group": "Fm-3m", "share_of_atoms": 0.2, "formation_energy_eV_per_atom": -2.973, "structure_is_from": "the Materials Project"}], "energy_above_that_mixture_meV_per_atom": 38}, "structure": {"cell": {"a": 5.399, "c": 13.144}, "sites": [["La", "6c", 0, 0, 0.2502], ["Mg", "3a", 0, 0, 0], ["Si", "3b", 0, 0, 0.5], ["O", "18f", 0.0219, 0.4745, 0.2452]], "relaxed_in": "r²SCAN", "before_relaxation": {"source": "a calculated one from the Alexandria database", "space_group": "R-3", "cell": {"a": 5.45, "c": 13.218}, "sites": [["La", "6c", 0, 0, 0.2505], ["Mg", "3a", 0, 0, 0], ["Si", "3b", 0, 0, 0.5], ["O", "18f", 0.0229, 0.4654, 0.2454]]}}, "notes_on_the_results": {"notes": ["Through its 12 O, La shares faces with 6 La, 4 Mg and 4 Si, and corners with 12 La. Through its 6 O, Mg shares faces with 8 La, and corners with 6 Si. Through its 6 O, Si shares faces with 8 La, and corners with 6 Mg.", "No moments survive from a start with parallel spins.", "The band gap is indirect, from the zone-boundary point k = (0, 0.5, 1) to Γ. The least direct gap lies at Γ. Here k is in the reciprocal axes of the conventional cell."]}, "run_times": {"relaxation_and_ground_state": ["The learned potential PET-MAD, first guess at the structure, which DFT may not use (10 atoms): 17 s on 4 vCPUs (AMD EPYC).", "r²SCAN single point, 2 runs (10 atoms): 8 s (98 k-points, spin-polarised) and 10 s (7×7×7 k-mesh) on 4 vCPUs.", "r²SCAN relaxation (10 atoms, 98 k-points, 6 steps): 10 s on 4 vCPUs (Intel Xeon).", "r²SCAN single point with band energies, 2 runs (10 atoms, 98 k-points): 5 s (bands at 10 k-points) and 10 s (bands at 91 k-points) on 4 vCPUs (AMD EPYC).", "Together these used 4.0 vCPU-minutes."]}}